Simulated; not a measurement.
{"step": "CH2NH2* → CH2* + NH2*", "face": "RuAl(100)", "about": "Part of a network of reactions for the thermal atomic layer deposition of RuAl on itself. The slab was cut from the crystal at rev-vdW-DF2's lattice (a = 2.993 Å), and is 8.8 Å thick, with its lowest 57% of atoms held and Al outermost. In rev-vdW-DF2 it had the lowest surface energy of 8 endings of 5 low-index faces that aren't polar, each in its smallest cell, at chemical potentials midway between those of the film's equilibria with its two neighbouring solids. In rev-vdW-DF2's tests of this slab with Cl, CO and an adatom, a finer k-mesh than the energies' moved an energy of adsorption by up to 0.02 eV (0.9%), a wider cell (where the site was the same) by 0.02 eV (0.9%), and more held layers by 0.02 eV (1.2%), where the percentages are of those energies' mean size.", "method": "Plane-wave PAW DFT in our DFT code. rev-vdW-DF2 made the structures and vibrations, from starts that learned potentials proposed, and r²SCAN+rVV10, optB88-vdW and RPBE are single points on those structures. optB88-vdW is close kin to rev-vdW-DF2, so their agreement shows little, and RPBE has no dispersion, so it binds large fragments too weakly. A star marks what is adsorbed. Each fragment is alone in its cell on a clean face, where a film that grows is crowded and rough. Energies are electronic, with no zero-point energy unless they say so. The slab is Al48Ru36, with its lowest 48 atoms held, in a cell of 1.07 nm² by 25 Å, with a dipole correction. Its k-mesh is 2×2 shifted for structures and 3×3 for energies, which are extrapolated from a Gaussian smearing of 0.2 eV. Each energy had a search for lower electronic states. rev-vdW-DF2's also tested for a magnet, and the other methods have spin only where it found one. Wavenumbers are with the slab held still, so by the reduced mass the stretch of a bond to one of its atoms is too low, by up to about half where that atom is much the lighter. Reactants and products are each at their lowest found, and apart, from runs that aren't among those timed here. Atoms count as bonded within 1.22 times the sum of their covalent radii plus 0.1 Å, and hollows of different stacking aren't told apart.", "search": "The learned potential PET-MAD began 18 scans and 40 guesses with the bonds half made, and refined the lowest, which it also tried at 24 other places. Another learned potential climbed from 32 copies of the lowest tops. DFT tried 3 of the lowest paths, and a lower one may exist. Moves between sites and conformers are taken to be faster than the step. One calculator jumped between all these structures, which is the likely cause of any warning on its trajectory's energy.", "known_errors": ["Against 15 barriers of small molecules on Ru, Rh, Ir and NiAl, derived from measurements (three are those of functionals that match molecular beams, one of them RPBE), the mean absolute error was 0.41 eV (46% of the mean size) in rev-vdW-DF2, 0.50 (55%) in r²SCAN+rVV10, 0.35 (39%) in optB88-vdW and 0.16 (18%) in RPBE. On average rev-vdW-DF2 put the 7 from the gas 0.56 eV (77%) too low, the 5 splittings on the surface 0.29 eV (31%) too low and the 3 recombinations 0.28 eV (22%) too high. In rev-vdW-DF2, 29 differences between them of over 0.2 eV (0.87 on average) were 58% off, and 86% had the right sign. So rev-vdW-DF2 missed our pass mark (0.2 eV and 25%, with differences under 50% off and 85% right in sign). RPBE met it. Trends between faces are barely tested. No measured case had a halogen, a precursor or a large ligand, or was on Mo or a silicide.", "A random 162 steps were searched again on PET-MAD alone, about three times as hard and from another seed. In rev-vdW-DF2 its top was over 0.1 eV lower (about 14% of a typical barrier) in 24, and that much higher in 11. Only 10 of the lower ones were converged saddles that lead to the products, and those were at most 0.5 eV lower.", "As a test of the program alone, VASP made r²SCAN+rVV10 single points on the same structures for 1099 steps of smaller fragments without spin. Its barriers differed from our DFT code's by a mean 0.004 eV (0.6% of their mean size), and by at most 0.03."], "outcome": "The top is a saddle that was converged on DFT's forces, with a negative curvature along its mode. DFT relaxations from its two sides gave the structures before and after it. Those could stop at 0.05 eV/Å, so either may be a shelf and no true minimum.", "top_above_the_reactants_eV": {"rev-vdW-DF2": 1.43, "r²SCAN+rVV10": 1.44, "optB88-vdW": 1.3, "RPBE": 1.34, "range": "0.14 eV, 10% of their mean size (0.14 eV without RPBE)"}, "reaction_energy_eV": {"rev-vdW-DF2": -0.17, "r²SCAN+rVV10": -0.02, "optB88-vdW": -0.26, "RPBE": -0.19, "range": "0.24 eV, 150% of their mean size (0.24 eV without RPBE)", "signs": "too near zero to tell"}, "rates": {"about": "By transition-state theory, at kT/h over the highest in free energy of the top and the two sides, with no tunnelling, diffusion or count of equivalent paths. Where two fragments meet, a constant is per site, and is to be multiplied by both coverages. The adsorbate's atoms vibrate harmonically on a rigid slab, with imaginary modes and those under 50 cm⁻¹ raised to that, which understates the entropy of what is loosely bound.", "°C": [200, 300, 400], "forward": {"rev-vdW-DF2_zero_point_change_to_the_top_eV": -0.23, "rev-vdW-DF2_prefactor_over_the_top_at_300_°C_per_s": "5.6e+14", "log10_rate_constant_per_s": {"rev-vdW-DF2": [1.7, 4.2, 5.9], "r²SCAN+rVV10": [1.6, 4.1, 5.9], "optB88-vdW": [3.1, 5.3, 6.9], "RPBE": [2.7, 5.0, 6.6], "range": [1.5, 1.2, 1.0], "range_without_RPBE": [1.5, 1.2, 1.0]}}, "backward": {"rev-vdW-DF2_zero_point_change_to_the_top_eV": -0.1, "rev-vdW-DF2_prefactor_over_the_top_at_300_°C_per_s": "6.1e+14", "log10_rate_constant_per_s": {"rev-vdW-DF2": [-1.3, 1.7, 3.8], "r²SCAN+rVV10": [0.1, 2.8, 4.7], "optB88-vdW": [-1.0, 1.9, 4.0], "RPBE": [-0.6, 2.2, 4.2], "range": [1.4, 1.1, 0.9], "range_without_RPBE": [1.4, 1.1, 0.9]}}}, "in_rev-vdW-DF2": {"apart": {"CH2NH2*": "C to 1 Al; N to 1 Al", "CH2*": "C to 2 Al", "NH2*": "N to 2 Al"}, "along_the_path": {"before": {"eV_against_the_top_on_the_structures_mesh": -1.47, "parting_C1–N4_Å": 1.54, "bonded": "C to 1 Al; N to 1 Al"}, "top": {"eV_against_the_top_on_the_structures_mesh": 0.0, "parting_C1–N4_Å": 2.85, "bonded": "C to 1 Al; N to 1 Al"}, "after": {"eV_against_the_top_on_the_structures_mesh": -1.63, "parting_C1–N4_Å": 5.98, "bonded": "C to 2 Al; N to 2 Al"}}, "at_the_top": {"bonds_to_the_slab_Å": {"C1–Al(s)": [1.93], "N4–Al(s)": [1.86]}, "own_bonds_Å": {"C1–H2": 1.1, "C1–H3": 1.1, "N4–H5": 1.02, "N4–H6": 1.02}, "bader_charge_e": -1.52, "bader_charges_e": {"C1": -0.76, "H2": -0.01, "H3": -0.01, "N4": -1.4, "H5": 0.33, "H6": 0.33}, "work_function_eV": {"clean": 3.36, "with_it": 3.63}, "moment_of_the_cell_μB": 0.52, "largest_move_of_a_slab_atom_Å": 0.27, "wavenumbers_cm-1": "176i 137i 86 100 139 228 312 502 532 558 619 700 1338 1509 2958 3034 3412 3502", "structure_Å": "C1 0.00 0.00 2.15; H2 -0.73 0.54 2.78; H3 0.78 -0.46 2.78; N4 -1.58 -2.38 2.12; H5 -0.97 -2.95 2.70; H6 -2.34 -2.03 2.70; Al(s) -0.05 -0.08 0.22; Al(s) -1.69 -2.54 0.27"}}, "notes": ["The top's structure and vibrations were found without spin. Its single point has spin, which lowers it by 0.03 eV in rev-vdW-DF2."], "doubts": ["Some of these results are doubtful; see the notes after them."], "notes_on_the_results": {"doubts": ["The top has a second imaginary mode, of 137i cm⁻¹, so a lower structure may lie near."]}, "run_times": ["a search for a fragment's poses with the learned potential PET-MAD (90 atoms): 167 s on 16 vCPUs (AMD EPYC).", "a search for a step's saddles with the learned potential PET-MAD (90 atoms): 1,488 s on 16 vCPUs (AMD EPYC).", "rev-vdW-DF2 search for a saddle and its ends in our DFT code, with the learned potential PET-MAD choosing the steps (90 atoms): 955 s on 16 vCPUs (AMD EPYC).", "rev-vdW-DF2 relaxation of a slab in our DFT code (84 atoms): 28 s on 16 vCPUs (AMD EPYC).", "rev-vdW-DF2 single point on a slab in our DFT code, with a search for lower electronic states, 3 runs (84 to 90 atoms): 19 to 417 s each on 16 vCPUs (AMD EPYC).", "r²SCAN+rVV10 single point on a slab in our DFT code, with a search for lower electronic states, 2 runs (84 to 90 atoms): 89 to 314 s each on 16 vCPUs (AMD EPYC).", "optB88-vdW single point on a slab in our DFT code, with a search for lower electronic states, 2 runs (84 to 90 atoms): 42 to 215 s each on 16 vCPUs (AMD EPYC).", "RPBE single point on a slab in our DFT code, with a search for lower electronic states, 2 runs (84 to 90 atoms): 21 to 114 s each on 16 vCPUs (AMD EPYC).", "searches for saddles and their ends with a learned potential, and not DFT (90 atoms): 12 s on one shared H100.", "rev-vdW-DF2 force constants of an adsorbate by finite differences in our DFT code (90 atoms): 607 s on 16 vCPUs (AMD EPYC)."]}